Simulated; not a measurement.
{"formula": "BaPdSn6", "space_group": "P4/mmm", "property": "electric field gradients and quadrupole couplings", "method": {"name": "r²SCAN", "program": "our DFT code", "known_error": "In our tests on 74 crystals, 83 quadrupole couplings of various elements lay typically 10% from the measured ones, and within 25% four times in five, though small ones can be far off."}, "notes": ["The gradients are for atoms at rest. Vzz is the tensor's principal value of largest size. A coupling is the size of eQVzz/h, for the isotope's tabulated quadrupole moment Q (Stone, IAEA, INDC(NDS)-0833, 2021). A site's number counts its element's sites in the structure's order.", "Spin–orbit coupling is left out, which can move the gradients at and beside Sn. In our tests it moved some heavy elements' by next to nothing, and Bi's in Bi₂Se₃ by over half.", "The gradient at Pd is what is left of large parts that cancel. In our repeats of gradients over 0.3 × 10²¹ V/m² that passed our other checks, our DFT code's and VASP's sizes differed by over a quarter at 3 of 36 sites of Pd and 12 of 55 of Pt.", "The remaining notes are on the crystal's structure and ground state.", "r²SCAN puts grey tin, the reference for Sn, about 0.1 eV per atom too far below white tin, the metal (against the real difference in Mehl et al., arXiv:2010.07168). So a metal's formation energy can be about 0.1 eV too high for each Sn atom, as our fit to measured intermetallics also finds, with a wide scatter. That changes its energy above the hull only where elemental Sn is a competing phase."], "caution": "Some of these results are doubtful; see the notes after them.", "structure": {"cell": {"a": 4.811, "c": 10.072}, "sites": [["Ba", "1a", 0, 0, 0], ["Pd", "1b", 0, 0, 0.5], ["Sn", "2h", 0.5, 0.5, 0.1551], ["Sn", "4i", 0, 0.5, 0.3439]], "relaxed_in": "r²SCAN", "starting_structure": "a calculated one from the Alexandria database"}, "values": {"sites": {"Ba": {"Vzz_1e21_V_per_m2": 6.03, "asymmetry": 0.0, "Vzz_axis": "along c", "isotope": "137Ba", "quadrupole_coupling_size_MHz": 34.4, "highest_NQR_line_MHz": 17.2}, "Pd": {"Vzz_1e21_V_per_m2": 0.65, "asymmetry": 0.0, "isotope": "105Pd", "quadrupole_coupling_size_MHz": 10.4, "highest_NQR_line_MHz": 3.11}, "Sn1": {"Vzz_1e21_V_per_m2": 10.2, "asymmetry": 0.0}, "Sn2": {"Vzz_1e21_V_per_m2": 6.44, "asymmetry": 0.31}}}, "ground_state": {"method": "r²SCAN", "program": "our DFT code", "energy_above_hull_meV_per_atom": 135, "magnetic_order": "none"}, "notes_on_the_results": {"notes": ["At Pd, Sn1 and Sn2, a coarser mesh of k-points may change the gradient by up to a quarter, or by 0.04 × 10²¹ V/m² where it is small."]}, "run_times": {"this_property": ["Our DFT code, r²SCAN single point with electric field gradients (8 atoms, 1,690 k-points): 16 s on 16 vCPUs (Intel Xeon).", "Our DFT code, r²SCAN single point with electric field gradients (8 atoms, 784 k-points): 28 s on 4 vCPUs (Intel Xeon).", "Together these used 6.1 vCPU-minutes."]}}